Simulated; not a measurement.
{"formula": "La2Pd6Cu", "space_group": "C2/m", "property": "relaxed structure and formation energy", "method": {"name": "r²SCAN", "program": "dft", "known_error": "On alloys and other crystals with few anions or none in our tests, it missed measured formation enthalpies by 0.05 eV per atom and volumes by 1.5% on average. Its competing phases and elements may have used any of our builds. Put on one zero, their energies agreed within 0.13 meV per atom in nine of ten, but about one magnetic run in fifty ended in another state."}, "notes": ["A learned potential took the relaxation's first steps, and DFT finished it. No distortion of lower symmetry was looked for, except any that an order of spins or orbitals brings, so the crystal may be unstable against one.", "The hull is built from a list of measured and predicted phases of these elements, in the same method. Most of those were relaxed by a learned potential and then loosely by DFT, which in a few left the potential's cell as it was.", "In our tests the cohesive energies of 22 transition metals missed by 0.4 eV per atom on average, and a compound carries its elements' errors in proportion.", "The states at the Fermi level are averaged over about 0.1 eV.", "A label such as Pd1 counts that element's sites, in the structure's order.", "The formation energy is relative to double hcp La, fcc Pd (ferromagnetic in r²SCAN, unlike the real metal; the moments lower that metal by about 10 meV per Pd atom) and fcc Cu.", "Our list of phases has no other structure of this formula, so none was compared."], "values": {"formation_energy_eV_per_atom": -0.687, "energy_above_hull_meV_per_atom": 57, "cohesive_energy_eV_per_atom": 4.73, "band_gap_eV": 0.0, "states_at_fermi_level_per_eV_per_atom": 0.28, "unenhanced_sommerfeld_coefficient_mJ_per_K2_per_mol_of_atoms": 0.67, "density_g_per_cm3": 9.65, "volume_Å3_per_atom": 18.74, "magnetic_order": "none", "dimensions_of_bonding": 3, "is_polar": false, "nearest_neighbours_Å": {"Pd–Cu": 2.51, "La–Pd": 2.96}, "neighbours": {"La": "11 Pd (6 at 2.96 to 2.97 and 5 at 3.34 to 3.47 Å), 3 Cu (1 at 3.42 and 2 at 3.44 Å) and 3 La at 3.87 Å", "Pd1": "1 Cu at 2.51 Å, 7 Pd at 2.77 to 2.89 Å and 3 La (2 at 2.97 and 1 at 3.34 Å)", "Pd2": "1 Cu at 2.55 Å, 6 Pd at 2.77 to 2.91 Å and 4 La (2 at 2.96 to 2.97 and 2 at 3.37 to 3.47 Å)", "Cu": "6 Pd (2 at 2.51 and 4 at 2.55 Å) and 6 La (2 at 3.42 and 4 at 3.44 Å) [distorted icosahedron]"}, "lowest_mixture_of_other_formulas": [{"formula": "La4Pd12Cu", "space_group": "Im-3m", "share_of_atoms": 0.944, "formation_energy_eV_per_atom": -0.788, "structure_is_by_analogy": true}, {"formula": "Cu", "share_of_atoms": 0.056}], "energy_above_that_mixture_meV_per_atom": 57}, "structure": {"cell": {"a": 9.789, "b": 5.685, "c": 6.252, "beta": 104.15}, "sites": [["La", "4i", 0.3596, 0, 0.1707], ["Pd", "4i", 0.1201, 0, 0.688], ["Pd", "8j", 0.1335, 0.2559, 0.3175], ["Cu", "2a", 0, 0, 0]], "relaxed_in": "r²SCAN", "before_relaxation": {"source": "a calculated one from the Alexandria database", "space_group": "C2/m", "cell": {"a": 9.902, "b": 5.776, "c": 6.239, "beta": 103.95}, "sites": [["La", "4i", 0.3588, 0, 0.1731], ["Pd", "4i", 0.1232, 0, 0.6899], ["Pd", "8j", 0.1317, 0.258, 0.3171], ["Cu", "2a", 0, 0, 0]]}}, "notes_on_the_results": {"notes": ["No lower state came from starting with parallel spins."]}, "run_times": {"relaxation_and_ground_state": ["The learned potential PET-MAD, first guess at the structure, which DFT may not use (9 atoms): 10 s on 4 vCPUs (Intel Xeon).", "r²SCAN single point, 4 runs (9 atoms): from 7 s (60 k-points, spin-polarised) to 26 s (180 k-points, spin-polarised, light settings) on 4 vCPUs, summing to 63 s.", "r²SCAN single point (9 atoms, 540 k-points): 18 s on 16 vCPUs (Intel Xeon).", "r²SCAN relaxation (9 atoms, 245 k-points, 6 steps): 9 s on 16 vCPUs (AMD EPYC).", "r²SCAN single point with band energies (9 atoms, 294 k-points, bands at 375 k-points): 30 s on 16 vCPUs (Intel Xeon).", "Together these used 20 vCPU-minutes."]}}